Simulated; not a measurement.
{"formula": "Ta2WTe6", "space_group": "C2/m", "property": "Bader charges", "method": {"name": "r²SCAN+rVV10, with Bader's analysis of the density", "program": "our DFT code", "known_error": "In our tests on over 100 crystals, our DFT code's and VASP's mean charges of an element differed by 0.01 e in the median, and by about 0.3 e at most, in perchlorates, where our DFT code's match a calculation with all the electrons."}, "notes": ["Sites are numbered by element in the order of the structure's list, and are given only where an element's atoms differ by 0.05 e or more.", "A Bader charge is not an oxidation state: in a salt it's usually smaller, and in an alloy it also counts how the atoms share the space.", "Our own script averages the atoms' charges, and gives any maximum of the density on a bond between two like atoms of a non-metal or metalloid to those atoms.", "Electrons between the atoms, as in an electride, count as an atom's unless the density has a maximum there.", "The values leave out spin–orbit coupling."], "values": {"mean_charges_e": {"Ta": 1.31, "W": 0.51, "Te": -0.52}, "charges_of_unlike_sites_e": {"Te1": -0.53, "Te2": -0.57, "Te3": -0.47}, "mean_basin_volumes_Å3": {"Ta": 15.1, "W": 17.8, "Te": 31.8}}, "structure": {"cell": {"a": 14.983, "b": 3.655, "c": 9.497, "beta": 113.43}, "sites": [["Ta", "4i", 0.3653, 0, 0.7135], ["W", "2a", 0, 0, 0], ["Te", "4i", 0.004, 0, 0.3029], ["Te", "4i", 0.292, 0, 0.3794], ["Te", "4i", 0.3561, 0, 0.9857]], "relaxed_in": "r²SCAN+rVV10", "starting_structure": "a calculated one, made by putting other elements into a structure from the Materials Project or the Crystallography Open Database and relaxing it with the learned potential PET-OMat"}, "ground_state": {"method": "r²SCAN+rVV10", "program": "our DFT code", "energy_above_hull_meV_per_atom": 31, "magnetic_order": "none"}, "run_times": {"this_property": ["Our DFT code, r²SCAN+rVV10 single point with Bader charges (9 atoms, 432 k-points): 21 s on 16 vCPUs (AMD EPYC)."]}}